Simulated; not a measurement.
{"formula": "Y3FeAg", "space_group": "P2_1/m", "property": "altermagnetism and spin splitting", "method": {"name": "r²SCAN", "program": "dft", "known_error": "Its classing of a given order agreed with a second analysis for all 137 antiferromagnets in our tests, so it is as sure as the calculated order and structure."}, "notes": ["These values belong to the calculated collinear order, which may well not be the real one, and another order would have others.", "The remaining notes are on the crystal's structure and ground state.", "r²SCAN puts the magnetic metals Cr, Fe and Co too low in energy beside many of their compounds, so one that has been made can seem unstable, most of all where that element is among its competing phases.", "r²SCAN can give a metal moments that are too large, or that the real one lacks, and can choose the wrong order."], "caution": "The crystal's structure or ground state is in some doubt; see the notes after the results.", "values": {"is_altermagnet": false, "largest_spin_moment_within_a_sphere_μB": 2.54}, "structure": {"cell": {"a": 8.472, "b": 3.701, "c": 8.568, "beta": 109.3}, "sites": [["Y", "2e", 0.0603, 0.25, 0.1881], ["Y", "2e", 0.5905, 0.25, 0.8393], ["Y", "2e", 0.7722, 0.25, 0.4329], ["Fe", "2e", 0.4159, 0.25, 0.4319], ["Ag", "2e", 0.2277, 0.25, 0.8596]], "relaxed_in": "r²SCAN", "starting_structure": "a calculated one from the Alexandria database"}, "ground_state": {"method": "r²SCAN", "program": "dft", "energy_above_hull_meV_per_atom": 61, "magnetic_order": "antiferromagnetic"}, "notes_on_the_results": {"notes": ["In the calculated order, spins are parallel out to 7.40 Å, and opposed in all of the Fe–Fe pairs at 7.74 Å and in none at 8.20 Å. The real crystal's pattern can be another.", "It isn't an altermagnet, since a translation takes one spin's atoms to the other's, which makes the two spins' bands the same at every k-point. None of the orders that were searched is one.", "The remaining notes are on the crystal's structure and ground state.", "Against the structure on which the magnetic orders were first compared, the lowest one's relaxation strains the crystal by up to 1.7% and shifts atoms by up to 0.09 Å."]}}